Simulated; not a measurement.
{"formula": "Nb2CAs", "space_group": "P6_3/mmc", "property": "the elastic constants, and the bulk, shear and Young's moduli, in a hybrid", "method": {"name": "small strains in a hybrid, starting from the crystal as relaxed in r²SCAN0", "program": "dft", "run_in": "r²SCAN0", "as_run": ["The DFT code strained the relaxed crystal in r²SCAN0. Its stresses are corrected for a coarse k-mesh by runs of r²SCAN. r²SCAN has next to no gap there, so a second coarse mesh checks that correction. With unscreened exchange a metal's shear constants may be further off."], "in_general": "The crystal is strained slightly along each independent direction, in the hybrid that relaxed it and its own magnetic order. Each cell's atoms are relaxed on a coarse k-mesh, and r²SCAN's change of stress on a fine one corrects for that, except in a magnetic or correlated insulator, or where a strain nearly closes r²SCAN's gap. The moduli are Hill's means at 0 K. The DFT code relaxes the crystal and each strained cell's atoms, and gives the stresses. Our own scripts combine them and fit the constants."}, "notes": ["The DFT code strained the relaxed crystal in r²SCAN0. Its stresses are corrected for a coarse k-mesh by runs of r²SCAN. r²SCAN has next to no gap there, so a second coarse mesh checks that correction. With unscreened exchange a metal's shear constants may be further off."], "structure": {"cell": {"a": 3.322, "c": 11.791}, "sites": [["Nb", "4f", "1/3", "2/3", 0.5941], ["C", "2a", 0, 0, 0], ["As", "2c", "1/3", "2/3", 0.25]], "relaxed_in": "r²SCAN0", "starting_structure": "a calculated one from the Materials Project"}, "values": {"bulk_modulus_in_GPa": 236, "shear_modulus_in_GPa": 154, "Young's_modulus_in_GPa": 380}, "notes_on_the_results": {"notes": ["Elastic constants in GPa (atoms relaxed under strains of about 2%, x along a and y in the plane of a and b): C₁₁ = 400, C₁₂ = 121, C₁₃ = 165, C₃₃ = 429, C₄₄ = 193.", "A polycrystal, by Hill's mean: bulk modulus 236 GPa, shear modulus 154 GPa, Young's modulus 380 GPa, Poisson's ratio 0.23.", "With 243 k-points on the coarse mesh in place of 192, the bulk and shear moduli are 236 and 145 GPa, and single strains' stiffnesses move by up to 12%.", "Held at r²SCAN0's lattice and not its own, and with its atoms relaxed, r²SCAN gives a bulk modulus of 236 GPa and a shear modulus of 137 GPa."], "on_the_method": {"caveats": ["With 243 k-points on the coarse mesh in place of 192, the bulk and shear moduli are 236 and 145 GPa, and single strains' stiffnesses move by up to 12%."]}}, "run_times": {"this_calculation": ["r²SCAN relaxation in a fixed cell for the elastic constants, 5 runs (8 atoms, 2,400 k-points): from 24 s (3 steps) to 1.8 min (4 steps) on 16 vCPUs, summing to 5.0 min.", "r²SCAN0 relaxation in a fixed cell for the elastic constants, 4 runs (8 atoms, 192 k-points): from 61 s (3 steps) to 3.8 min (5 steps) on 16 vCPUs, summing to 10 min.", "r²SCAN single point for the elastic constants, 10 runs (8 atoms): from 3 s (192 k-points) to 38 s (2,400 k-points) on 4 vCPUs, summing to 2.4 min.", "r²SCAN single point for the elastic constants, 2 runs (8 atoms, 2,400 k-points): 14 to 33 s each on 16 vCPUs (AMD EPYC).", "r²SCAN0 single point for the elastic constants, 4 runs (8 atoms, 243 k-points): 41 to 81 s each on 16 vCPUs, summing to 4.4 min.", "Together these used 5.6 vCPU-hours."]}}